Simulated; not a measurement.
{"formula": "BiInO3", "space_group": "Pna2_1", "property": "shifts of the vibrations at Γ with pressure", "method": {"name": "harmonic modes at Γ, from force constants by perturbation theory in r²SCAN, in cells with 2% less and more volume, with the shape and atoms relaxed", "program": "The DFT code, with our own scripts for the modes and their slopes", "known_error": "In our tests on 14 insulators without moments, half of 62 measured slopes, all under 10 cm⁻¹ per GPa, were met within 0.4, and nine in ten within 1.1."}, "notes": ["A Grüneisen parameter is −d ln ν/d ln V, and a slope is that times the frequency over the bulk modulus, both at zero pressure and 0 K.", "In our tests, two codes' Grüneisen parameters differed by up to 0.15 for lines above 170 cm⁻¹, and mostly by up to 0.4 for those from 90 to 150, and none under 90 was compared. For a line near 90 cm⁻¹ that pressure softens fast, they were −5.9 and −4.4.", "Polar modes are taken at their transverse frequencies.", "The vibrations are calculated without spin–orbit coupling, which can shift them with such heavy atoms.", "The remaining notes are on the crystal's structure and ground state.", "With spin–orbit coupling a gap in r²SCAN is usually too narrow, so it needn't be nearer the real one than the gap without."], "values": {"highest_mode_slope_cm-1_per_GPa": 4.6, "highest_mode_gruneisen_parameter": 0.76, "least_gruneisen_parameter_of_modes_from_50_cm-1": -1.29, "modes": [{"frequency_cm-1": 63, "symmetry": "A2", "allowed_in": "Raman", "gruneisen_parameter": 9.8, "slope_cm-1_per_GPa": 6.3, "kinetic_energy_and_motion": "Bi 95%"}, {"frequency_cm-1": 65, "symmetry": "B2", "allowed_in": "Raman and infrared", "gruneisen_parameter": 14.2, "slope_cm-1_per_GPa": 9.4, "kinetic_energy_and_motion": "Bi 74%, O 20%"}, {"frequency_cm-1": 65, "symmetry": "A1", "allowed_in": "Raman and infrared", "gruneisen_parameter": 1.8, "slope_cm-1_per_GPa": 1.2, "kinetic_energy_and_motion": "Bi 81%, In 15%"}, {"frequency_cm-1": 70, "symmetry": "A2", "allowed_in": "Raman", "gruneisen_parameter": 1.3, "slope_cm-1_per_GPa": 0.9, "kinetic_energy_and_motion": "Bi 57%, In 25%, O 18%"}, {"frequency_cm-1": 74, "symmetry": "B1", "allowed_in": "Raman and infrared", "gruneisen_parameter": 1.3, "slope_cm-1_per_GPa": 0.9, "kinetic_energy_and_motion": "Bi 72%, In 21%"}, {"frequency_cm-1": 84, "symmetry": "B2", "allowed_in": "Raman and infrared", "gruneisen_parameter": 1.8, "slope_cm-1_per_GPa": 1.6, "kinetic_energy_and_motion": "Bi 70%, In 22%"}, {"frequency_cm-1": 99, "symmetry": "A1", "allowed_in": "Raman and infrared", "gruneisen_parameter": 2.4, "slope_cm-1_per_GPa": 2.5, "kinetic_energy_and_motion": "Bi 73%, In 19%"}, {"frequency_cm-1": 108, "symmetry": "A2", "allowed_in": "Raman", "gruneisen_parameter": 0.4, "slope_cm-1_per_GPa": 0.4, "kinetic_energy_and_motion": "Bi 84%"}, {"frequency_cm-1": 112, "symmetry": "A2", "allowed_in": "Raman", "gruneisen_parameter": 2.8, "slope_cm-1_per_GPa": 3.1, "kinetic_energy_and_motion": "Bi 40%, In 35%, O 26%"}, {"frequency_cm-1": 112, "symmetry": "B1", "allowed_in": "Raman and infrared", "gruneisen_parameter": 1.7, "slope_cm-1_per_GPa": 2.0, "kinetic_energy_and_motion": "Bi 82%"}, {"frequency_cm-1": 120, "symmetry": "B1", "allowed_in": "Raman and infrared", "gruneisen_parameter": 3.8, "slope_cm-1_per_GPa": 4.6, "kinetic_energy_and_motion": "Bi 43%, In 43%"}, {"frequency_cm-1": 123, "symmetry": "A1", "allowed_in": "Raman and infrared", "gruneisen_parameter": 0.6, "slope_cm-1_per_GPa": 0.7, "kinetic_energy_and_motion": "In 60%, Bi 32%"}, {"frequency_cm-1": 124, "symmetry": "B2", "allowed_in": "Raman and infrared", "gruneisen_parameter": 2.1, "slope_cm-1_per_GPa": 2.7, "kinetic_energy_and_motion": "Bi 60%, In 22%, O 18%"}, {"frequency_cm-1": 130, "symmetry": "A2", "allowed_in": "Raman", "gruneisen_parameter": 0.4, "slope_cm-1_per_GPa": 0.6, "kinetic_energy_and_motion": "In 88%"}, {"frequency_cm-1": 149, "symmetry": "A1", "allowed_in": "Raman and infrared", "gruneisen_parameter": -0.4, "slope_cm-1_per_GPa": -0.7, "kinetic_energy_and_motion": "In 46%, Bi 39%, O 16%"}, {"frequency_cm-1": 154, "symmetry": "B2", "allowed_in": "Raman and infrared", "gruneisen_parameter": 3.0, "slope_cm-1_per_GPa": 4.8, "kinetic_energy_and_motion": "In 74%, O 24%"}, {"frequency_cm-1": 172, "symmetry": "B1", "allowed_in": "Raman and infrared", "gruneisen_parameter": 3.06, "slope_cm-1_per_GPa": 5.4, "kinetic_energy_and_motion": "In 70%, O 20%"}, {"frequency_cm-1": 177, "symmetry": "A2", "allowed_in": "Raman", "gruneisen_parameter": 1.1, "slope_cm-1_per_GPa": 2.0, "kinetic_energy_and_motion": "O 53%, In 41%"}, {"frequency_cm-1": 197, "symmetry": "A1", "allowed_in": "Raman and infrared", "gruneisen_parameter": 1.03, "slope_cm-1_per_GPa": 2.1, "kinetic_energy_and_motion": "In 68%, O 26%"}, {"frequency_cm-1": 204, "symmetry": "B2", "allowed_in": "Raman and infrared", "gruneisen_parameter": 1.3, "slope_cm-1_per_GPa": 2.7, "kinetic_energy_and_motion": "O 49%, In 42%"}, {"frequency_cm-1": 208, "symmetry": "B1", "allowed_in": "Raman and infrared", "gruneisen_parameter": 2.42, "slope_cm-1_per_GPa": 5.1, "kinetic_energy_and_motion": "O 64%, In 32%; stretches Bi–O"}, {"frequency_cm-1": 213, "symmetry": "A2", "allowed_in": "Raman", "gruneisen_parameter": 0.56, "slope_cm-1_per_GPa": 1.2, "kinetic_energy_and_motion": "In 76%"}, {"frequency_cm-1": 217, "symmetry": "A1", "allowed_in": "Raman and infrared", "gruneisen_parameter": 0.9, "slope_cm-1_per_GPa": 2.0, "kinetic_energy_and_motion": "O 58%, In 35%; stretches Bi–O"}, {"frequency_cm-1": 221, "symmetry": "B2", "allowed_in": "Raman and infrared", "gruneisen_parameter": 0.23, "slope_cm-1_per_GPa": 0.5, "kinetic_energy_and_motion": "In 53%, O 31%, Bi 15%"}, {"frequency_cm-1": 222, "symmetry": "B1", "allowed_in": "Raman and infrared", "gruneisen_parameter": 0.4, "slope_cm-1_per_GPa": 0.9, "kinetic_energy_and_motion": "In 51%, O 25%, Bi 24%"}, {"frequency_cm-1": 245, "symmetry": "B1", "allowed_in": "Raman and infrared", "gruneisen_parameter": 1.91, "slope_cm-1_per_GPa": 4.8, "kinetic_energy_and_motion": "O 81%, In 18%"}, {"frequency_cm-1": 249, "symmetry": "B2", "allowed_in": "Raman and infrared", "gruneisen_parameter": 0.13, "slope_cm-1_per_GPa": 0.3, "kinetic_energy_and_motion": "O 56%, In 36%"}, {"frequency_cm-1": 257, "symmetry": "A1", "allowed_in": "Raman and infrared", "gruneisen_parameter": 0.98, "slope_cm-1_per_GPa": 2.6, "kinetic_energy_and_motion": "O 88%"}, {"frequency_cm-1": 260, "symmetry": "B1", "allowed_in": "Raman and infrared", "gruneisen_parameter": 0.32, "slope_cm-1_per_GPa": 0.9, "kinetic_energy_and_motion": "O 90%"}, {"frequency_cm-1": 264, "symmetry": "A2", "allowed_in": "Raman", "gruneisen_parameter": -0.05, "slope_cm-1_per_GPa": -0.1, "kinetic_energy_and_motion": "O 94%"}, {"frequency_cm-1": 266, "symmetry": "A1", "allowed_in": "Raman and infrared", "gruneisen_parameter": 0.07, "slope_cm-1_per_GPa": 0.2, "kinetic_energy_and_motion": "O 99%"}, {"frequency_cm-1": 307, "symmetry": "A1", "allowed_in": "Raman and infrared", "gruneisen_parameter": 1.98, "slope_cm-1_per_GPa": 6.2, "kinetic_energy_and_motion": "O 97%; stretches Bi–O"}, {"frequency_cm-1": 308, "symmetry": "A2", "allowed_in": "Raman", "gruneisen_parameter": 0.95, "slope_cm-1_per_GPa": 3.0, "kinetic_energy_and_motion": "O 94%"}, {"frequency_cm-1": 319, "symmetry": "B2", "allowed_in": "Raman and infrared", "gruneisen_parameter": 0.79, "slope_cm-1_per_GPa": 2.6, "kinetic_energy_and_motion": "O 95%"}, {"frequency_cm-1": 331, "symmetry": "A2", "allowed_in": "Raman", "gruneisen_parameter": 0.53, "slope_cm-1_per_GPa": 1.8, "kinetic_energy_and_motion": "O 98%; stretches Bi–O"}, {"frequency_cm-1": 333, "symmetry": "B2", "allowed_in": "Raman and infrared", "gruneisen_parameter": 1.8, "slope_cm-1_per_GPa": 6.1, "kinetic_energy_and_motion": "O 98%"}, {"frequency_cm-1": 341, "symmetry": "B1", "allowed_in": "Raman and infrared", "gruneisen_parameter": 0.95, "slope_cm-1_per_GPa": 3.3, "kinetic_energy_and_motion": "O 94%; stretches In–O and Bi–O"}, {"frequency_cm-1": 360, "symmetry": "B1", "allowed_in": "Raman and infrared", "gruneisen_parameter": 1.57, "slope_cm-1_per_GPa": 5.8, "kinetic_energy_and_motion": "O 99%; stretches Bi–O"}, {"frequency_cm-1": 363, "symmetry": "A1", "allowed_in": "Raman and infrared", "gruneisen_parameter": -1.29, "slope_cm-1_per_GPa": -4.8, "kinetic_energy_and_motion": "O 94%; stretches Bi–O"}, {"frequency_cm-1": 371, "symmetry": "A1", "allowed_in": "Raman and infrared", "gruneisen_parameter": 1.49, "slope_cm-1_per_GPa": 5.7, "kinetic_energy_and_motion": "O 99%; stretches In–O and Bi–O"}, {"frequency_cm-1": 373, "symmetry": "A2", "allowed_in": "Raman", "gruneisen_parameter": -1.1, "slope_cm-1_per_GPa": -4.2, "kinetic_energy_and_motion": "O 98%; stretches Bi–O"}, {"frequency_cm-1": 397, "symmetry": "B2", "allowed_in": "Raman and infrared", "gruneisen_parameter": 1.35, "slope_cm-1_per_GPa": 5.5, "kinetic_energy_and_motion": "O 95%; stretches In–O"}, {"frequency_cm-1": 412, "symmetry": "B2", "allowed_in": "Raman and infrared", "gruneisen_parameter": -0.89, "slope_cm-1_per_GPa": -3.8, "kinetic_energy_and_motion": "O 97%; stretches Bi–O"}, {"frequency_cm-1": 418, "symmetry": "B1", "allowed_in": "Raman and infrared", "gruneisen_parameter": 0.58, "slope_cm-1_per_GPa": 2.5, "kinetic_energy_and_motion": "O 97%; stretches In–O"}, {"frequency_cm-1": 418, "symmetry": "A1", "allowed_in": "Raman and infrared", "gruneisen_parameter": 1.07, "slope_cm-1_per_GPa": 4.6, "kinetic_energy_and_motion": "O 98%; stretches In–O and Bi–O"}, {"frequency_cm-1": 448, "symmetry": "A2", "allowed_in": "Raman", "gruneisen_parameter": 1.47, "slope_cm-1_per_GPa": 6.7, "kinetic_energy_and_motion": "O 96%; stretches In–O"}, {"frequency_cm-1": 467, "symmetry": "B2", "allowed_in": "Raman and infrared", "gruneisen_parameter": 0.31, "slope_cm-1_per_GPa": 1.5, "kinetic_energy_and_motion": "O 98%; stretches Bi–O"}, {"frequency_cm-1": 487, "symmetry": "B1", "allowed_in": "Raman and infrared", "gruneisen_parameter": 0.32, "slope_cm-1_per_GPa": 1.6, "kinetic_energy_and_motion": "O 93%; stretches In–O"}, {"frequency_cm-1": 495, "symmetry": "A2", "allowed_in": "Raman", "gruneisen_parameter": 1.11, "slope_cm-1_per_GPa": 5.6, "kinetic_energy_and_motion": "O 98%; stretches Bi–O and In–O"}, {"frequency_cm-1": 498, "symmetry": "A1", "allowed_in": "Raman and infrared", "gruneisen_parameter": 1.64, "slope_cm-1_per_GPa": 8.3, "kinetic_energy_and_motion": "O 97%; stretches In–O"}, {"frequency_cm-1": 514, "symmetry": "A1", "allowed_in": "Raman and infrared", "gruneisen_parameter": 0.39, "slope_cm-1_per_GPa": 2.1, "kinetic_energy_and_motion": "O 96%; stretches In–O"}, {"frequency_cm-1": 525, "symmetry": "B2", "allowed_in": "Raman and infrared", "gruneisen_parameter": 0.77, "slope_cm-1_per_GPa": 4.1, "kinetic_energy_and_motion": "O 97%; stretches In–O"}, {"frequency_cm-1": 527, "symmetry": "A2", "allowed_in": "Raman", "gruneisen_parameter": 0.8, "slope_cm-1_per_GPa": 4.3, "kinetic_energy_and_motion": "O 97%; stretches In–O"}, {"frequency_cm-1": 530, "symmetry": "B1", "allowed_in": "Raman and infrared", "gruneisen_parameter": -0.02, "slope_cm-1_per_GPa": -0.1, "kinetic_energy_and_motion": "O 96%; stretches In–O"}, {"frequency_cm-1": 537, "symmetry": "B1", "allowed_in": "Raman and infrared", "gruneisen_parameter": 1.36, "slope_cm-1_per_GPa": 7.5, "kinetic_energy_and_motion": "O 97%; stretches In–O"}, {"frequency_cm-1": 576, "symmetry": "A2", "allowed_in": "Raman", "gruneisen_parameter": 0.41, "slope_cm-1_per_GPa": 2.4, "kinetic_energy_and_motion": "O 99%; stretches In–O"}, {"frequency_cm-1": 595, "symmetry": "B2", "allowed_in": "Raman and infrared", "gruneisen_parameter": 0.76, "slope_cm-1_per_GPa": 4.6, "kinetic_energy_and_motion": "O 100%; stretches In–O"}], "bulk_modulus_GPa": 98, "percent_change_of_axes_for_1_percent_of_volume": {"a": 0.05, "b": 0.26, "c": 0.69}}, "structure": {"cell": {"a": 5.965, "b": 5.624, "c": 8.436}, "sites": [["Bi", "4a", 0.062, 0.0049, 0], ["In", "4a", 0.0023, 0.5023, 0.2208], ["O", "4a", 0.0457, 0.611, 0.4619], ["O", "4a", 0.1671, 0.163, 0.2254], ["O", "4a", 0.2045, 0.197, 0.6427]], "relaxed_in": "r²SCAN", "starting_structure": "a calculated one from the Materials Project"}, "ground_state": {"method": "r²SCAN", "program": "dft", "energy_above_hull_meV_per_atom": 29, "magnetic_order": "none"}, "notes_on_the_results": {"notes": ["A separate calculation of its harmonic spectrum, by frozen waves, found no imaginary mode at its own wavevectors.", "The remaining notes are on the crystal's structure and ground state.", "Without spin–orbit coupling, a wide gap in r²SCAN of an oxide of Bi is typically within about 10% of the measured edge of absorption."]}, "run_times": {"this_property": ["r²SCAN relaxation in a fixed cell, 8 runs (20 atoms, 150 k-points): from 20 s (1 step) to 50 s (6 steps) on 16 vCPUs (AMD EPYC), summing to 5.1 min.", "r²SCAN DFPT Γ-point phonons with their ground state, 3 runs (20 atoms, 36 k-points): 52 to 81 s each on 16 vCPUs (AMD EPYC), summing to 3.1 min.", "Together these used 2.2 vCPU-hours."]}}